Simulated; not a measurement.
{"material": "CaSn₀.₇₅Ge₀.₂₅O₃/PbTiO₃ on SrTiO₃(001)", "family": "junctions of perovskite oxides", "design": {"substrate": "SrTiO3", "face": "001", "first": "CaSn0.75Ge0.25O3", "second": "PbTiO3"}, "junction": "CaSn₀.₇₅Ge₀.₂₅O₃/PbTiO₃ on SrTiO₃(001)", "structure": "perovskite", "substrate": "SrTiO₃", "face": "(001)", "method": {"program": "dft", "version": "0.2.0 for most permittivities and relaxations of superlattices", "settings": "PAW at 520 eV. Each layer is relaxed in r²SCAN as a strained bulk crystal. Its band edges are those of a dielectric-dependent hybrid, which is PBE0 with its share of exact exchange set once to the inverse of the layer's electronic permittivity in r²SCAN. r²SCAN adds the shifts from a finer k-mesh and from spin–orbit coupling. The potentials at the atoms of an r²SCAN superlattice line up the two layers, whose middles are held while the interfaces relax, and the barriers are the mean of its two interfaces'."}, "check_against_measurements": {"summary": "The barrier for holes was compared with five measured junctions (Schafranek et al., 2011; Treske et al., 2015; Baniecki et al., 2017; Kim et al., 2019; Hoffmann et al., 2026), which are too few for a verdict. Two of the five are photoemission values that their authors think 0.3 and 0.4 eV too small, and two more junctions were left out since laboratories disagree. Its mean error was 0.58 eV in a value, more than the measured values' mean size of 0.34 eV, and 0.43 eV in a change between two junctions, which beats predicting no change (0.73 eV) only through one of the five. Two barriers calculated as 1.1 eV were measured as 0.16 and 0.30 eV, and one calculated as −0.54 eV as 0.15 eV. HSE06, which hadn't been chosen beforehand, did better on the same five, with 0.37 eV in a value and 0.16 eV in a change. The barrier for electrons did worse than predicting no change, with a mean error of 1.2 eV on six junctions, whose values were derived from valence offsets and gaps, or from tunnelling fits that their authors call underestimates (Kim et al., 2017 and 2019; Cho et al., 2021). Alloys and the gaps are unchecked.", "properties": {"barrier for holes": {"bar": "missed, with too few cases, an error in a change of 0.43 eV, against a bar of 0.35 and 0.73 for predicting no change, and an error in a value of 0.58 eV, against a bar of 0.17", "least_change_taken_as_resolved": "0.75 eV"}}, "failed": {"barrier for electrons": "an error in a change of 0.83 eV, against a bar of 0.13 and 0.27 for predicting no change"}}, "warnings": "An alloy is one small ordered cell, the interfaces are undoped, and the atoms don't vibrate. Whether a layer could be grown, or would relax its strain, separate or take another structure, is untested. Each bulk layer keeps a centre of inversion, so a ferroelectric is calculated unpolarised. The superlattice's free planes can polarise. In five junctions with a titanate, barring their moves in the plane changed the r²SCAN line-up by up to 0.05 eV. Relaxed in the DFT code's r²SCAN, eleven alloys' lattice constants lay from 0.1% below to 0.8% above the interpolated ones, so an alloy's strains can be out by that much. Two B cations in equal amounts are in rock-salt order, whose gap may be far from a random alloy's. The layers share an AO plane at one interface and a BO₂ plane at the other, and the barriers are the mean of the two. Those planes leave no charge even where the cations' valences differ, so any electron gas is left out.", "definitions": "The barrier for electrons is the second layer's conduction edge less the first's, and that for holes is the first's valence edge less the second's. Of the four methods, the last is the result, and the only one that the check against measurements speaks of. The substrate only sets the lattice in the plane. Strain is positive under tension, against a lattice that in an alloy is interpolated linearly between calculated ones.", "barriers_from_the_first_layer_into_the_second_eV": {"r²SCAN": {"electrons": -0.44, "holes": -0.783}, "HSE06": {"electrons": -0.17, "holes": -1.194}, "dielectric-dependent hybrid": {"electrons": -0.552, "holes": -1.74}, "that hybrid with spin–orbit coupling": {"electrons": -0.592, "holes": -1.735}}, "calculated_alignment": "straddling (type I)", "layers": [{"material": "CaSn₀.₇₅Ge₀.₂₅O₃", "is_an_ordered_model_of_an_alloy": true, "strains_along_the_cell_vectors_in_the_plane_percent": [0.22, 0.22], "principal_strains_in_the_plane_percent": [0.22, 0.22], "strain_along_the_growth_percent": 0.01, "mean_bonds_A": {"Sn–O": 2.056, "Ge–O": 1.931}, "mean_B_O_B_angles_degrees": {"in the plane": 149.4, "across the plane": 148.7}, "electronic_permittivity_r2scan": 3.97, "share_of_exact_exchange": 0.252, "orbitals_of_the_edges_r2scan": {"valence": {"O 2p": 0.991}, "conduction": {"O 2s": 0.237, "O 2p": 0.246, "Sn 5s": 0.31, "Ge 4s": 0.094, "Ca 3s": 0.006, "Ca 4s": 0.105}}, "gap_eV": {"r²SCAN": 3.032, "HSE06": 3.985, "dielectric-dependent hybrid": 4.733, "that hybrid with spin–orbit coupling": 4.736}, "structure_before_relaxing_A": {"symbols": ["O", "O", "O", "O", "O", "O", "O", "O", "O", "O", "O", "O", "Sn", "Sn", "Sn", "Ge", "Ca", "Ca", "Ca", "Ca"], "cell": [[5.524, 0.0, 0.0], [0.0, 5.524, 0.0], [0.0, 0.0, 7.784836]], "positions": [[1.2429, 1.5191, -0.194625], [4.0049, 1.2429, 0.194625], [1.5191, 4.2811, -0.194625], [4.2811, 4.0049, 0.194625], [0.276195, 0.0, 1.946209], [2.485805, 2.762, 1.946209], [1.2429, 1.5191, 4.087042], [4.0049, 1.2429, 3.697793], [1.5191, 4.2811, 4.087042], [4.2811, 4.0049, 3.697793], [-0.276195, 0.0, 5.838627], [3.038195, 2.762, 5.838627], [0.0, 0.0, 0.0], [2.762, 2.762, 0.0], [0.0, 0.0, 3.892418], [2.762, 2.762, 3.892418], [2.762, 0.0, 1.946209], [0.0, 2.762, 1.946209], [2.762, 0.0, 5.838627], [0.0, 2.762, 5.838627]]}, "structure_after_relaxing_A": {"symbols": ["O", "O", "O", "O", "O", "O", "O", "O", "O", "O", "O", "O", "Sn", "Sn", "Sn", "Ge", "Ca", "Ca", "Ca", "Ca"], "cell": [[5.524, 0.0, 0.0], [0.0, 5.524, 0.0], [0.012123, 0.052681, 7.7958]], "positions": [[1.087137, 1.735296, 7.394013], [3.830673, 1.081264, 0.382617], [1.70545, 4.495417, 7.413183], [4.448986, 3.841385, 0.401787], [0.533339, 0.194505, 1.961521], [2.258908, 2.933841, 2.050485], [1.221247, 1.675746, 4.268006], [3.859506, 1.240597, 3.527429], [1.676617, 4.336083, 4.268371], [4.314876, 3.900934, 3.527794], [5.002784, -0.141824, 5.834279], [3.277215, 2.64284, 5.745315], [-0.0, 0.0, -0.0], [2.762, 2.762, -0.0], [0.006061, 0.02634, 3.8979], [2.768061, 2.78834, 3.8979], [2.817432, -0.257039, 2.018167], [-0.048968, 2.539292, 2.015111], [2.718691, 0.30972, 5.777633], [0.061091, 3.037388, 5.780689]]}}, {"material": "PbTiO₃", "is_an_ordered_model_of_an_alloy": false, "strains_along_the_cell_vectors_in_the_plane_percent": [-0.72, -0.72], "principal_strains_in_the_plane_percent": [-0.72, -0.72], "strain_along_the_growth_percent": 0.75, "mean_bonds_A": {"Ti–O": 1.966}, "mean_B_O_B_angles_degrees": {"in the plane": 171.3, "across the plane": 179.8}, "electronic_permittivity_r2scan": 7.59, "share_of_exact_exchange": 0.132, "orbitals_of_the_edges_r2scan": {"valence": {"O 2p": 0.729, "Pb 6s": 0.269}, "conduction": {"Ti 3d": 0.999}}, "gap_eV": {"r²SCAN": 1.809, "HSE06": 2.621, "dielectric-dependent hybrid": 2.442, "that hybrid with spin–orbit coupling": 2.41}, "structure_before_relaxing_A": {"symbols": ["O", "O", "O", "O", "O", "O", "O", "O", "O", "O", "O", "O", "Ti", "Ti", "Ti", "Ti", "Pb", "Pb", "Pb", "Pb"], "cell": [[5.524, 0.0, 0.0], [0.0, 5.524, 0.0], [0.0, 0.0, 7.903139]], "positions": [[1.2429, 1.5191, -0.197571], [4.0049, 1.2429, 0.197571], [1.5191, 4.2811, -0.197571], [4.2811, 4.0049, 0.197571], [0.276211, 0.0, 1.975785], [2.485789, 2.762, 1.975785], [1.5191, 1.2429, 4.14914], [4.2811, 1.5191, 3.753999], [1.2429, 4.0049, 4.14914], [4.0049, 4.2811, 3.753999], [-0.276211, 0.0, 5.927354], [3.038211, 2.762, 5.927354], [0.0, 0.0, 0.0], [2.762, 2.762, 0.0], [0.0, 0.0, 3.951569], [2.762, 2.762, 3.951569], [2.762, 0.0, 1.975785], [0.0, 2.762, 1.975785], [2.762, 0.0, 5.927354], [0.0, 2.762, 5.927354]]}, "structure_after_relaxing_A": {"symbols": ["O", "O", "O", "O", "O", "O", "O", "O", "O", "O", "O", "O", "Ti", "Ti", "Ti", "Ti", "Pb", "Pb", "Pb", "Pb"], "cell": [[5.524, 0.0, 0.0], [0.0, 5.524, 0.0], [0.0, -0.000672, 7.927784]], "positions": [[1.275947, 1.485381, 7.925175], [4.037947, 1.275946, 0.002609], [1.486053, 4.247381, 7.925175], [4.248053, 4.037946, 0.002609], [0.004009, -0.000168, 1.981946], [2.757991, 2.761832, 1.981946], [1.486053, 1.27561, 3.966501], [4.248053, 1.485717, 3.961283], [1.275947, 4.03761, 3.966501], [4.037947, 4.247717, 3.961283], [5.519991, -0.000504, 5.945838], [2.766009, 2.761496, 5.945838], [-0.0, -0.0, -0.0], [2.762, 2.762, -0.0], [0.0, -0.000336, 3.963892], [2.762, 2.761664, 3.963892], [2.761705, -0.000168, 1.981946], [0.000295, 2.761832, 1.981946], [2.762295, -0.000504, 5.945838], [-0.000295, 2.761496, 5.945838]]}}], "superlattice": {"thicknesses_A": {"CaSn₀.₇₅Ge₀.₂₅O₃": 21.4, "PbTiO₃": 25.8}, "atoms_held": [1, 3, 6, 8, 11, 14, 17, 20, 23, 26, 29, 31, 34, 36, 39, 42, 45, 48, 51, 53, 56, 59, 63, 66, 70, 73, 76, 79, 82, 85, 89, 92, 95, 98, 102, 105, 108, 111, 115, 118], "structure_before_relaxing_A": {"symbols": ["O", "O", "O", "O", "O", "O", "O", "O", "O", "O", "O", "O", "O", "O", "O", "O", "O", "O", "O", "O", "O", "O", "O", "O", "O", "O", "O", "O", "O", "O", "O", "O", "O", "Sn", "Sn", "Sn", "Sn", "Sn", "Sn", "Sn", "Sn", "Ge", "Ge", "Ge", "Ca", "Ca", "Ca", "Ca", "Ca", "Ca", "Ca", "Ca", "Ca", "Ca", "Ca", "O", "O", "O", "O", "O", "O", "O", "O", "O", "O", "O", "O", "O", "O", "O", "O", "O", "O", "O", "O", "O", "O", "O", "O", "O", "O", "O", "O", "O", "O", "O", "O", "O", "O", "O", "O", "O", "O", "O", "Ti", "Ti", "Ti", "Ti", "Ti", "Ti", "Ti", "Ti", "Ti", "Ti", "Ti", "Ti", "Ti", "Pb", "Pb", "Pb", "Pb", "Pb", "Pb", "Pb", "Pb", "Pb", "Pb", "Pb", "Pb", "Pb"], "cell": [[5.524, 0.0, 0.0], [0.0, 5.524, 0.0], [0.033338, 0.142689, 47.203748]], "positions": [[1.108352, 1.825304, 46.801961], [1.087137, 1.735296, 7.394013], [1.09926, 1.787977, 15.189813], [3.842796, 1.133945, 8.178417], [3.854919, 1.186626, 15.974217], [1.726665, 4.585425, 46.821131], [1.70545, 4.495417, 7.413183], [1.717573, 4.548098, 15.208983], [4.461109, 3.894066, 8.197587], [4.473232, 3.946747, 15.993387], [0.533339, 0.194505, 1.961521], [0.545462, 0.247186, 9.757321], [0.557585, 0.299867, 17.553121], [2.258908, 2.933841, 2.050485], [2.271031, 2.986522, 9.846285], [2.283154, 3.039203, 17.642085], [1.221247, 1.675746, 4.268006], [1.23337, 1.728427, 12.063806], [1.245493, 1.781108, 19.859606], [3.859506, 1.240597, 3.527429], [3.871629, 1.293278, 11.323229], [3.883752, 1.345959, 19.119029], [1.676617, 4.336083, 4.268371], [1.68874, 4.388764, 12.064171], [1.700863, 4.441445, 19.859971], [4.314876, 3.900934, 3.527794], [4.326999, 3.953615, 11.323594], [4.339122, 4.006296, 19.119394], [5.002784, 5.382176, 5.834279], [5.014907, 5.434857, 13.630079], [3.277215, 2.64284, 5.745315], [3.289338, 2.695521, 13.541115], [3.301461, 2.748202, 21.336915], [0.0, 0.0, -0.0], [0.012123, 0.052681, 7.7958], [0.024246, 0.105362, 15.5916], [2.774123, 2.814681, 7.7958], [2.786246, 2.867362, 15.5916], [0.006061, 0.02634, 3.8979], [0.018184, 0.079021, 11.6937], [0.030307, 0.131702, 19.4895], [2.768061, 2.78834, 3.8979], [2.780184, 2.841021, 11.6937], [2.792307, 2.893702, 19.4895], [2.817432, 5.266961, 2.018167], [2.829555, 5.319642, 9.813967], [2.841678, 5.372323, 17.609767], [5.475032, 2.539292, 2.015111], [5.487155, 2.591973, 9.810911], [5.499278, 2.644654, 17.606711], [2.718691, 0.30972, 5.777633], [2.730814, 0.362401, 13.573433], [0.061091, 3.037388, 5.780689], [0.073214, 3.090069, 13.576489], [0.085337, 3.14275, 21.372289], [1.309285, 1.630758, 23.417787], [1.309285, 1.630086, 31.345571], [1.309285, 1.629414, 39.273355], [4.071285, 1.420651, 23.423005], [4.071285, 1.419979, 31.350789], [4.071285, 1.419307, 39.278573], [4.037947, 1.275946, 0.002609], [1.519391, 4.392758, 23.417787], [1.519391, 4.392086, 31.345571], [1.519391, 4.391414, 39.273355], [4.281391, 4.182651, 23.423005], [4.281391, 4.181979, 31.350789], [4.281391, 4.181307, 39.278573], [4.248053, 4.037946, 0.002609], [0.037347, 0.144537, 25.402342], [0.037347, 0.143865, 33.330126], [0.037347, 0.143193, 41.25791], [2.791329, 2.906537, 25.402342], [2.791329, 2.905865, 33.330126], [2.791329, 2.905193, 41.25791], [1.519391, 1.420315, 27.386897], [1.519391, 1.419643, 35.314681], [1.519391, 1.418971, 43.242465], [4.281391, 1.630422, 27.381679], [4.281391, 1.62975, 35.309463], [4.281391, 1.629078, 43.237247], [1.309285, 4.182315, 27.386897], [1.309285, 4.181643, 35.314681], [1.309285, 4.180971, 43.242465], [4.071285, 4.392422, 27.381679], [4.071285, 4.39175, 35.309463], [4.071285, 4.391078, 43.237247], [0.029329, 0.144873, 21.43845], [0.029329, 0.144201, 29.366234], [0.029329, 0.143529, 37.294018], [5.553329, 0.142857, 45.221802], [2.799347, 2.906201, 29.366234], [2.799347, 2.905529, 37.294018], [2.799347, 2.904857, 45.221802], [0.033338, 0.144705, 23.420396], [0.033338, 0.144033, 31.34818], [0.033338, 0.143361, 39.275964], [2.795338, 2.906705, 23.420396], [2.795338, 2.906033, 31.34818], [2.795338, 2.905361, 39.275964], [2.762, 2.762, 0.0], [0.033338, 0.144369, 27.384288], [0.033338, 0.143697, 35.312072], [0.033338, 0.143025, 43.239856], [2.795338, 2.906369, 27.384288], [2.795338, 2.905697, 35.312072], [2.795338, 2.905025, 43.239856], [2.795043, 0.144537, 25.402342], [2.795043, 0.143865, 33.330126], [2.795043, 0.143193, 41.25791], [0.033633, 2.906537, 25.402342], [0.033633, 2.905865, 33.330126], [0.033633, 2.905193, 41.25791], [2.795633, 0.144873, 21.43845], [2.795633, 0.144201, 29.366234], [2.795633, 0.143529, 37.294018], [2.795633, 0.142857, 45.221802], [0.033043, 2.906201, 29.366234], [0.033043, 2.905529, 37.294018], [0.033043, 2.904857, 45.221802]]}, "structure_after_relaxing_A": {"symbols": ["O", "O", "O", "O", "O", "O", "O", "O", "O", "O", "O", "O", "O", "O", "O", "O", "O", "O", "O", "O", "O", "O", "O", "O", "O", "O", "O", "O", "O", "O", "O", "O", "O", "Sn", "Sn", "Sn", "Sn", "Sn", "Sn", "Sn", "Sn", "Ge", "Ge", "Ge", "Ca", "Ca", "Ca", "Ca", "Ca", "Ca", "Ca", "Ca", "Ca", "Ca", "Ca", "O", "O", "O", "O", "O", "O", "O", "O", "O", "O", "O", "O", "O", "O", "O", "O", "O", "O", "O", "O", "O", "O", "O", "O", "O", "O", "O", "O", "O", "O", "O", "O", "O", "O", "O", "O", "O", "O", "O", "Ti", "Ti", "Ti", "Ti", "Ti", "Ti", "Ti", "Ti", "Ti", "Ti", "Ti", "Ti", "Ti", "Pb", "Pb", "Pb", "Pb", "Pb", "Pb", "Pb", "Pb", "Pb", "Pb", "Pb", "Pb", "Pb"], "cell": [[5.524, 0.0, 0.0], [0.0, 5.524, 0.0], [0.033338, 0.142689, 47.203748]], "positions": [[1.185307, 1.836558, 47.097785], [1.087137, 1.735296, 7.394013], [1.099392, 1.784798, 15.177964], [3.842796, 1.133945, 8.178417], [3.842942, 1.180309, 15.969593], [1.715593, 4.520868, 47.104745], [1.70545, 4.495417, 7.413183], [1.716084, 4.552377, 15.223486], [4.461109, 3.894066, 8.197587], [4.471039, 3.948026, 16.00656], [0.488178, 0.169287, 2.000841], [0.545462, 0.247186, 9.757321], [0.526494, 0.318928, 17.560808], [2.336152, 2.874837, 2.054134], [2.271031, 2.986522, 9.846285], [2.29057, 3.012564, 17.627421], [1.224478, 1.67272, 4.274534], [1.23337, 1.728427, 12.063806], [1.184718, 1.822441, 19.848177], [3.850087, 1.228052, 3.546902], [3.871629, 1.293278, 11.323229], [3.864012, 1.364695, 19.164816], [1.679274, 4.325415, 4.255332], [1.68874, 4.388764, 12.064171], [1.637833, 4.408119, 19.753709], [4.314609, 3.88832, 3.535744], [4.326999, 3.953615, 11.323594], [4.288377, 4.032954, 19.171311], [4.99728, 5.371865, 5.843679], [5.014907, 5.434857, 13.630079], [3.283446, 2.639107, 5.757219], [3.289338, 2.695521, 13.541115], [3.14762, 2.867514, 21.383216], [3.7e-05, -0.025139, 0.039435], [0.012123, 0.052681, 7.7958], [0.017213, 0.112127, 15.594046], [2.774123, 2.814681, 7.7958], [2.785206, 2.865481, 15.587183], [-0.005755, 0.02758, 3.918213], [0.018184, 0.079021, 11.6937], [0.014083, 0.134063, 19.500194], [2.783191, 2.781594, 3.922533], [2.780184, 2.841021, 11.6937], [2.743793, 2.88725, 19.481563], [2.800884, 5.273816, 1.993674], [2.829555, 5.319642, 9.813967], [2.820125, 5.372848, 17.606395], [5.480881, 2.562818, 1.976127], [5.487155, 2.591973, 9.810911], [5.49357, 2.67444, 17.650853], [2.71444, 0.303974, 5.776063], [2.730814, 0.362401, 13.573433], [0.066362, 3.034438, 5.781736], [0.073214, 3.090069, 13.576489], [0.061639, 3.099246, 21.533379], [1.284233, 1.600703, 23.19558], [1.309285, 1.630086, 31.345571], [1.319424, 1.661582, 39.242772], [4.071263, 1.392769, 23.521569], [4.071285, 1.419979, 31.350789], [4.120681, 1.517186, 39.303191], [3.895078, 1.225, 0.361996], [1.473368, 4.284931, 23.254433], [1.519391, 4.392086, 31.345571], [1.499341, 4.42646, 39.236382], [4.284398, 4.129612, 23.51815], [4.281391, 4.181979, 31.350789], [4.231834, 4.286104, 39.300931], [4.311364, 3.915592, 0.375221], [0.152783, 0.070551, 25.378259], [0.037347, 0.143865, 33.330126], [0.114598, 0.230404, 41.260714], [2.665797, 2.810664, 25.379972], [2.791329, 2.905865, 33.330126], [2.703742, 3.009826, 41.2478], [1.467623, 1.420986, 27.430112], [1.519391, 1.419643, 35.314681], [1.392382, 1.616358, 43.31463], [4.185295, 1.475419, 27.319086], [4.281391, 1.62975, 35.309463], [4.207473, 1.619363, 43.144543], [1.355654, 4.181184, 27.42357], [1.309285, 4.181643, 35.314681], [1.425443, 4.375403, 43.325603], [4.160528, 4.250507, 27.320792], [4.071285, 4.39175, 35.309463], [4.145115, 4.380698, 43.155143], [-0.236442, -0.002618, 21.495559], [-0.011879, 0.084692, 29.361038], [0.029329, 0.143529, 37.294018], [5.372706, 0.256392, 45.207901], [2.833837, 2.841847, 29.361654], [2.799347, 2.905529, 37.294018], [2.965813, 2.976033, 45.236098], [0.02517, 0.261933, 23.415701], [0.033338, 0.144033, 31.34818], [0.04427, 0.070059, 39.255086], [2.844024, 3.015474, 23.338885], [2.795338, 2.906033, 31.34818], [2.791429, 2.828177, 39.294645], [2.716891, 2.721773, 0.159496], [0.060419, 0.238732, 27.382383], [0.033338, 0.143697, 35.312072], [0.020724, 0.065279, 43.201176], [2.798008, 3.006417, 27.353042], [2.795338, 2.905697, 35.312072], [2.816946, 2.819171, 43.299112], [2.83372, 0.342379, 25.420214], [2.795043, 0.143865, 33.330126], [2.796215, -0.04676, 41.245224], [0.087374, 3.091677, 25.385813], [0.033633, 2.905865, 33.330126], [0.064774, 2.731525, 41.245809], [2.761846, 0.276819, 21.463562], [2.827487, 0.284778, 29.366791], [2.795633, 0.143529, 37.294018], [2.778986, -0.002767, 45.181783], [0.036745, 3.038532, 29.366644], [0.033043, 2.905529, 37.294018], [0.036807, 2.794738, 45.169597]]}}, "run_times": ["r²SCAN relaxation of a strained layer in the DFT code, 4 runs (20 atoms): 33 to 166 s each on 16 vCPUs (AMD EPYC, Intel Xeon).", "r²SCAN bands and permittivity of a strained layer in the DFT code, 2 runs (20 atoms): 114 to 157 s each on 16 vCPUs (Intel Xeon).", "r²SCAN, HSE06, dielectric-dependent hybrid and spin–orbit levels of a strained layer in the DFT code, 2 runs (20 atoms): 142 to 214 s each on 16 vCPUs (AMD EPYC, Intel Xeon).", "r²SCAN relaxation of the superlattice (120 atoms): 358 s on 16 vCPUs (Intel Xeon)."]}